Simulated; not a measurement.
{"material": "amorphous SiO₂/largely crystalline HfO₂ with an oxide layer of 75% Ti and 25% Sn", "family": "dipole layers between amorphous silica and largely crystalline hafnia", "design": {"dopant": "Sn", "codopant": "Ti", "share": 75}, "added_cations_1e14_per_cm2": {"Sn": 1.81, "Ti": 5.44}, "method": "Learned potentials made this structure. NEP89 quenched the two films, and PET-MAD relaxed them, and then, with every mass set to 25 u, melted the middle of the stack at 5000 K, held it at 3200 K for 4.5 ps, cooled it to 1400 K in 9 ps and then to 100 K, and relaxed it. r²SCAN at 500 eV (PAW, Γ point, dipole correction) then relaxed it for up to 12 steps, towards 0.12 eV/Å. Atoms tagged 0 stayed where the potentials put them, and those tagged 2 moved as one body. The undoped stacks' and crystalline oxides' values were calculated beforehand in the DFT code, with the same PAW files. A threshold shift is the vacuum step of a blank, which is the same stack with a layer of HfO₂, less this stack's.", "check_against_measurements": "This method missed its check: for six elements, differences between mean shifts were 0.32 V off, where 0.25 was allowed and predicting no change gives 0.44. That supports a large change's direction, and not its size. The other quantities are unchecked. No measured shift was compared for Sn. Measured with Ti alone, in other stacks: about +0.25 V for 1 nm of its oxide (Maeng et al., Applied Physics Letters 96, 082905, 2010).", "limits": "There is no silicon channel, gate metal or fixed charge, and the layer was put at the interface by hand. The potentials have no explicit long-range electrostatics. PET-MAD's energies favour large dipoles more than r²SCAN's do, so it probably exaggerates differences between layers. The slab's free faces can set its gap. The melt's height is fixed by an assumed volume for each oxide, which the added thickness mostly repeats.", "note": "This is one small glass. Its step scatters from glass to glass by 0.6 to 1.2 V, depending on the layer, so only the mean of many is a prediction. A state's shares are as the DFT code divides it among the atoms, and another division would give other shares.", "zero_of_the_shifts": "The blank only adds HfO₂ to HfO₂, which should shift nothing, yet its vacuum step lies 0.26 ± 0.05 V from that of the stack with no layer, for an unknown cause. So the zero of these shifts is unsure by about that much, and those from the blank were mostly more negative than the measured ones. This layer's mean shift is negative from the blank and positive from the stack with no layer, so the calculation doesn't show which way it moves a threshold.", "threshold_shift_of_all_cells_V": {"mean": -0.15, "standard_error": 0.065, "cells": 123, "mean_from_the_stack_with_no_layer": 0.126}, "r2SCAN": {"vacuum_step_hafnia_less_silica_eV": -0.551, "slab_gap_eV": 2.672, "highest_filled_state_shares": {"O": 0.95, "Si": 0.0, "Hf": 0.04, "Ti": 0.0, "Sn": 0.0}, "lowest_empty_state_shares": {"O": 0.22, "Si": 0.0, "Hf": 0.05, "Ti": 0.73, "Sn": 0.01}, "threshold_shift_V": -0.503, "largest_force_left_eV_per_angstrom": 0.094, "dopants": {"Sn": {"effective_coordination_number": 5.12, "oxygen_bond_angstrom": 2.018, "share_of_its_oxygens_on_Si": 0.45, "share_of_its_oxygens_on_Hf": 0.82}, "Ti": {"effective_coordination_number": 4.59, "oxygen_bond_angstrom": 1.879, "share_of_its_oxygens_on_Si": 0.25, "share_of_its_oxygens_on_Hf": 0.75}}, "Si_O_Si_bridges": 41, "oxygens_on_one_Si": 14, "O_O_bonds": 0}, "structure_from_the_learned_potentials": {"cell_angstrom": [10.5, 10.5, 29.0], "elements": "O Si O O O Si Si Si Si O O Si O O Si O O Si O O O Si O O O O O Si Si Si O O O O O Si O Si O Si O O O Si Si O O O Si Si O O Si O Si O O O O O O Si O O Si O O O O O O Si Hf O O Hf O Hf O Hf O O Hf O Hf O O O O O Hf Hf Hf O O Hf O O O Hf O Hf O Hf O O O O Hf Hf Hf Hf O Hf O O O Hf O O O O O Hf O Hf O O O O Hf O O O O Hf O O O O O Hf O O O Ti O O O Ti O Ti Ti O O Sn Sn O O Ti Ti O O O O O O O", "tags": "000101101000011110101101111000110100010111000001100111101000011001010111222211211122221111112221221122221111221112222112212122111112211121222211111111111111111111111111", "positions_angstrom": [[9.705, 2.914, 5.266], [5.353, 4.503, 6.677], [2.316, 9.972, 5.791], [7.642, 0.953, 10.702], [0.91, 6.389, 7.607], [9.329, 7.232, 12.055], [6.797, 10.052, 10.804], [0.956, 6.766, 6.008], [1.404, 8.526, 11.093], [6.154, 0.969, 7.872], [7.594, 1.298, 5.704], [10.492, 2.656, 8.416], [0.578, 3.699, 7.321], [7.534, 8.786, 10.113], [4.65, 2.696, 10.884], [1.648, 7.346, 10.008], [1.77, 9.912, 10.313], [9.18, 1.547, 6.043], [6.346, 6.308, 9.902], [6.654, 5.392, 6.298], [0.713, 4.008, 11.686], [2.9, 9.013, 13.871], [1.204, 1.643, 8.794], [8.394, 10.302, 14.099], [6.923, 4.344, 14.943], [5.314, 1.97, 12.166], [10.095, 6.037, 12.832], [7.882, 5.614, 7.303], [3.874, 9.891, 6.328], [2.011, 6.292, 8.792], [7.425, 6.786, 16.008], [5.976, 3.725, 10.601], [5.508, 2.968, 6.16], [2.661, 5.791, 12.044], [10.183, 0.298, 5.693], [0.75, 9.684, 6.256], [4.953, 0.424, 5.625], [7.664, 7.259, 9.612], [9.308, 1.839, 7.641], [2.15, 4.537, 11.17], [9.881, 0.16, 9.891], [3.279, 3.386, 11.326], [0.666, 5.363, 5.184], [6.073, 1.426, 6.307], [3.725, 6.947, 6.49], [9.153, 5.271, 6.458], [5.13, 4.514, 8.298], [2.069, 4.87, 9.561], [10.104, 4.412, 12.816], [10.303, 4.247, 6.0], [4.221, 5.457, 6.032], [9.659, 2.78, 9.859], [0.838, 0.11, 9.201], [5.378, 4.961, 12.868], [6.296, 4.767, 9.386], [3.804, 10.355, 7.892], [9.741, 1.473, 12.223], [2.442, 7.147, 5.554], [4.506, 8.368, 6.253], [0.769, 9.697, 7.89], [0.193, 8.203, 5.79], [6.364, 5.53, 15.972], [6.327, 9.867, 12.35], [7.91, 7.113, 7.954], [4.909, 0.551, 8.841], [2.288, 8.645, 12.439], [7.689, 4.542, 8.524], [4.328, 1.874, 9.553], [3.37, 6.848, 8.086], [5.4, 10.085, 10.001], [8.81, 6.66, 10.601], [9.232, 1.406, 10.684], [0.988, 6.515, 23.377], [0.98, 2.513, 21.809], [0.988, 5.038, 21.993], [4.486, 1.261, 23.39], [6.16, 4.524, 17.272], [4.559, 8.264, 19.531], [2.737, 5.364, 23.809], [1.139, 0.103, 19.254], [8.561, 3.893, 12.583], [2.862, 3.996, 20.124], [6.235, 3.924, 22.283], [6.238, 0.113, 23.816], [0.984, 1.258, 23.389], [7.984, 10.292, 21.995], [6.381, 8.929, 20.151], [2.618, 1.076, 20.038], [4.777, 10.333, 18.772], [0.205, 3.899, 14.248], [4.522, 4.644, 18.836], [4.462, 1.569, 19.767], [7.986, 6.514, 23.38], [4.482, 7.762, 21.802], [0.986, 10.293, 21.988], [6.642, 3.516, 12.992], [2.734, 2.555, 23.764], [7.981, 2.514, 21.804], [9.541, 10.39, 17.612], [7.736, 8.561, 14.805], [6.238, 7.804, 23.757], [7.985, 1.263, 23.388], [4.487, 10.289, 22.0], [2.736, 3.922, 22.288], [9.623, 3.902, 20.194], [9.545, 8.422, 15.767], [1.471, 0.566, 17.309], [5.132, 6.428, 19.427], [6.236, 9.176, 22.285], [9.735, 9.179, 22.274], [8.11, 9.489, 19.107], [0.996, 3.76, 19.374], [4.235, 8.315, 17.364], [4.486, 6.509, 23.384], [2.73, 7.807, 23.754], [9.728, 2.558, 23.766], [7.982, 7.764, 21.795], [0.653, 7.57, 19.636], [0.884, 6.6, 16.49], [9.737, 5.369, 23.807], [4.485, 5.038, 21.994], [9.266, 7.451, 18.544], [9.736, 7.809, 23.744], [3.048, 6.965, 16.363], [4.482, 2.51, 21.804], [2.734, 9.175, 22.28], [0.884, 3.505, 17.229], [0.063, 1.826, 19.103], [2.555, 8.746, 20.091], [4.9, 6.014, 15.509], [8.001, 2.726, 19.705], [9.737, 0.114, 23.805], [6.236, 5.363, 23.808], [9.996, 9.356, 20.124], [0.846, 5.728, 19.216], [10.124, 1.76, 17.024], [2.731, 0.112, 23.808], [8.804, 2.215, 15.391], [7.985, 5.041, 21.992], [0.988, 7.763, 21.791], [6.233, 2.555, 23.758], [9.734, 3.926, 22.288], [6.174, 3.5, 20.052], [5.918, 1.176, 16.8], [1.948, 8.952, 15.222], [9.478, 1.151, 14.036], [0.256, 0.628, 15.212], [10.388, 8.41, 11.686], [7.064, 9.172, 17.394], [0.623, 9.589, 16.43], [8.157, 7.712, 13.075], [5.507, 9.951, 17.035], [0.71, 4.767, 15.828], [5.922, 9.594, 15.03], [3.225, 5.582, 17.691], [6.993, 2.721, 16.247], [3.817, 5.789, 13.64], [1.15, 8.704, 18.01], [2.432, 5.372, 15.005], [9.493, 6.845, 16.839], [5.526, 0.346, 13.65], [3.799, 7.708, 14.255], [7.567, 0.831, 19.505], [4.259, 2.703, 18.285], [3.743, 10.406, 13.767], [9.453, 5.122, 16.307], [6.35, 1.954, 14.322], [8.379, 2.785, 17.726]]}, "structure_after_r2SCAN": {"cell_angstrom": [10.5, 10.5, 29.0], "elements": "O Si O O O Si Si Si Si O O Si O O Si O O Si O O O Si O O O O O Si Si Si O O O O O Si O Si O Si O O O Si Si O O O Si Si O O Si O Si O O O O O O Si O O Si O O O O O O Si Hf O O Hf O Hf O Hf O O Hf O Hf O O O O O Hf Hf Hf O O Hf O O O Hf O Hf O Hf O O O O Hf Hf Hf Hf O Hf O O O Hf O O O O O Hf O Hf O O O O Hf O O O O Hf O O O O O Hf O O O Ti O O O Ti O Ti Ti O O Sn Sn O O Ti Ti O O O O O O O", "tags": "000101101000011110101101111000110100010111000001100111101000011001010111222211211122221111112221221122221111221112222112212122111112211121222211111111111111111111111111", "positions_angstrom": [[9.705, 2.914, 5.266], [5.353, 4.503, 6.677], [2.316, 9.972, 5.791], [7.692, 0.994, 10.662], [0.91, 6.389, 7.607], [9.432, 7.216, 12.038], [6.878, 10.066, 10.74], [0.956, 6.766, 6.008], [1.466, 8.522, 11.082], [6.154, 0.969, 7.872], [7.594, 1.298, 5.704], [10.492, 2.656, 8.416], [0.578, 3.699, 7.321], [7.587, 8.807, 10.023], [4.763, 2.651, 10.894], [1.633, 7.322, 10.005], [1.803, 9.911, 10.292], [9.18, 1.547, 6.043], [6.385, 6.297, 9.918], [6.654, 5.392, 6.298], [0.882, 4.02, 11.563], [3.208, 8.933, 13.728], [1.204, 1.643, 8.794], [8.72, 10.195, 14.044], [7.318, 4.282, 14.768], [5.454, 1.911, 12.146], [10.274, 6.033, 12.749], [7.882, 5.614, 7.303], [3.874, 9.891, 6.328], [2.011, 6.292, 8.792], [7.831, 6.675, 15.92], [6.079, 3.652, 10.542], [5.508, 2.968, 6.16], [2.9, 5.805, 11.929], [10.183, 0.298, 5.693], [0.75, 9.684, 6.256], [4.953, 0.424, 5.625], [7.7, 7.257, 9.609], [9.308, 1.839, 7.641], [2.329, 4.544, 11.106], [9.887, 0.152, 9.84], [3.423, 3.378, 11.354], [0.666, 5.363, 5.184], [6.073, 1.426, 6.307], [3.725, 6.947, 6.49], [9.153, 5.271, 6.458], [5.13, 4.514, 8.298], [2.2, 4.858, 9.5], [10.321, 4.409, 12.731], [10.303, 4.247, 6.0], [4.221, 5.457, 6.032], [9.673, 2.809, 9.839], [0.858, 0.106, 9.195], [5.669, 4.885, 12.762], [6.309, 4.762, 9.38], [3.804, 10.355, 7.892], [9.913, 1.441, 12.125], [2.442, 7.147, 5.554], [4.506, 8.368, 6.253], [0.769, 9.697, 7.89], [0.193, 8.203, 5.79], [6.755, 5.458, 15.803], [6.534, 9.825, 12.299], [7.91, 7.113, 7.954], [4.909, 0.551, 8.841], [2.431, 8.613, 12.366], [7.689, 4.542, 8.524], [4.337, 1.86, 9.568], [3.37, 6.848, 8.086], [5.442, 10.098, 10.0], [8.866, 6.681, 10.584], [9.284, 1.414, 10.642], [1.575, 6.412, 23.179], [1.566, 2.41, 21.611], [1.574, 4.935, 21.796], [5.073, 1.158, 23.192], [6.591, 4.432, 17.086], [5.126, 8.157, 19.359], [3.324, 5.261, 23.612], [1.739, 0.02, 19.094], [8.806, 3.857, 12.461], [3.416, 3.941, 19.937], [6.822, 3.821, 22.085], [6.824, 0.01, 23.618], [1.571, 1.155, 23.191], [8.57, 10.188, 21.797], [6.957, 8.817, 19.945], [3.204, 1.045, 19.812], [5.304, 10.232, 18.644], [0.535, 3.909, 14.11], [5.019, 4.588, 18.676], [5.076, 1.519, 19.566], [8.573, 6.411, 23.182], [5.069, 7.659, 21.604], [1.573, 10.19, 21.79], [6.912, 3.431, 12.872], [3.321, 2.452, 23.566], [8.568, 2.411, 21.606], [10.019, 10.285, 17.395], [8.046, 8.511, 14.855], [6.825, 7.701, 23.559], [8.572, 1.16, 23.19], [5.074, 10.186, 21.803], [3.323, 3.82, 22.09], [10.188, 3.806, 20.001], [9.95, 8.301, 15.632], [1.94, 0.479, 17.13], [5.75, 6.344, 19.2], [6.822, 9.073, 22.087], [10.322, 9.076, 22.076], [8.662, 9.367, 18.91], [1.536, 3.656, 19.199], [4.746, 8.245, 17.209], [5.073, 6.406, 23.187], [3.316, 7.704, 23.557], [10.315, 2.456, 23.568], [8.568, 7.661, 21.597], [1.21, 7.476, 19.457], [1.303, 6.503, 16.362], [10.324, 5.266, 23.61], [5.072, 4.935, 21.796], [9.771, 7.373, 18.41], [10.323, 7.706, 23.547], [3.509, 6.933, 16.234], [5.069, 2.407, 21.606], [3.321, 9.072, 22.082], [1.37, 3.41, 17.063], [0.574, 1.703, 18.931], [3.114, 8.669, 19.898], [5.305, 5.995, 15.346], [8.575, 2.607, 19.527], [10.324, 0.012, 23.607], [6.823, 5.26, 23.61], [10.563, 9.281, 19.926], [1.38, 5.629, 19.045], [10.623, 1.675, 16.851], [3.318, 0.009, 23.61], [9.24, 2.123, 15.229], [8.572, 4.938, 21.794], [1.575, 7.66, 21.593], [6.82, 2.452, 23.561], [10.321, 3.823, 22.091], [6.73, 3.369, 19.854], [6.481, 1.117, 16.738], [2.355, 8.773, 15.119], [9.844, 0.997, 13.92], [0.701, 0.514, 15.04], [10.462, 8.434, 11.698], [7.577, 9.083, 17.16], [1.025, 9.492, 16.298], [8.279, 7.642, 13.086], [5.992, 9.906, 16.91], [1.137, 4.698, 15.692], [6.222, 9.574, 14.948], [3.714, 5.571, 17.568], [7.465, 2.678, 16.099], [4.13, 5.763, 13.468], [1.691, 8.61, 17.828], [2.845, 5.307, 14.881], [9.928, 6.735, 16.704], [5.766, 0.316, 13.588], [4.216, 7.68, 13.975], [8.127, 0.719, 19.31], [4.788, 2.644, 18.093], [3.987, 10.359, 13.654], [9.876, 5.008, 16.207], [6.684, 1.89, 14.228], [8.888, 2.715, 17.545]]}, "run_times": ["melt and quench of 2 cells with the learned potential PET-MAD, 64 runs (168 atoms): 2,200 to 5,316 s each on 4 vCPUs (AMD EPYC, Intel Xeon).", "r²SCAN relaxation, 128 runs (168 atoms): 105 to 1,274 s each on 16 vCPUs (AMD EPYC, Intel Xeon).", "HSE06 single point, 4 runs (168 atoms): 670 to 1,073 s each on 16 vCPUs (AMD EPYC, Intel Xeon)."]}